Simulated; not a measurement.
{"formula": "TlPt2Se3", "space_group": "P-3m1", "property": "Seebeck coefficient against doping and temperature", "of": {"carriers": "electrons"}, "method": {"name": "Boltzmann equation at a constant relaxation time, on HSE06's bands with spin–orbit coupling, as our own script fitted them to its levels and r²SCAN's", "program": "The DFT code and BoltzTraP2 26.3.1", "known_error": "In our tests on 16 doped crystals with gaps under 1 eV in r²SCAN, it missed 66 measured coefficients by 20 μV/K in the median, and nine in ten by under 70."}, "notes": ["BoltzTraP2 interpolated the bands from 429 k-points that symmetry leaves distinct, and misses further points near the edges by about 2 meV.", "Each mass is that of one parabolic band with as many electrons and the same conductivity or Seebeck coefficient. Those are of the electrons alone, and count the undoped crystal's own among them.", "The values without an axis are for grains of all orientations side by side.", "While one sign of carrier conducts, the coefficient depends on how the relaxation time changes with energy, and not on its length. The second set of values has scattering in proportion to the density of states, which in doped crystals missed measurements by more, nearly always falling short, and sometimes had the wrong sign.", "The highest power factor is sought among the dopings of 10¹⁷ to 10²¹ per cm³ that give the coefficient the carriers' own sign, and leave the Fermi level within 0.5 eV of the gap.", "Doping only moves the Fermi level in the static crystal's bands, which is crude at 10²¹ per cm³. Phonon drag and polarons are left out, and whether the crystal can be so doped or so heated isn't calculated."], "caution": "Some of these results are doubtful; see the notes after them.", "structure": {"cell": {"a": 7.465, "c": 6.019}, "sites": [["Tl", "2d", "1/3", "2/3", 0.3448], ["Pt", "1a", 0, 0, 0], ["Pt", "3e", 0.5, 0, 0], ["Se", "6i", 0.1695, 0.8305, 0.7916]], "relaxed_in": "r²SCAN", "starting_structure": "a calculated one from the Materials Project"}, "values": {"net_doping_per_cm3": [1e+18, 1e+19, 1e+20, 1e+21], "seebeck_coefficient_microvolt_per_K": {"300 K": [-548, -352, -173, -59], "600 K": [-654, -457, -264, -101], "900 K": [-413, -503, -312, -128]}, "seebeck_coefficient_with_scattering_by_density_of_states_microvolt_per_K": {"300 K": [-465, -272, -103, -26], "600 K": [-575, -379, -190, -62], "900 K": [-103, -431, -251, -91]}, "seebeck_coefficient_by_axis_microvolt_per_K": {"a": {"300 K": [-544, -348, -170, -60], "600 K": [-653, -455, -264, -105], "900 K": [-475, -506, -315, -134]}, "c": {"300 K": [-555, -359, -178, -57], "600 K": [-656, -459, -266, -94], "900 K": [-332, -497, -308, -119]}}, "conductivity_over_relaxation_time_1e18_per_ohm_m_s": {"300 K": [0.096, 0.95, 8.8, 57], "600 K": [0.072, 0.72, 6.9, 52], "900 K": [0.089, 0.58, 5.6, 46]}, "conductivity_over_relaxation_time_by_axis_1e18_per_ohm_m_s": {"a": {"300 K": [0.088, 0.87, 7.9, 49], "600 K": [0.064, 0.64, 6.1, 46], "900 K": [0.075, 0.52, 5.0, 42]}, "c": {"300 K": [0.11, 1.1, 11, 73], "600 K": [0.088, 0.87, 8.4, 64], "900 K": [0.12, 0.71, 6.8, 55]}}, "undoped_seebeck_coefficient_microvolt_per_K": {"600 K": 29, "900 K": 32}, "undoped_seebeck_coefficient_with_scattering_by_density_of_states_microvolt_per_K": {"600 K": 492, "900 K": 302}, "undoped_seebeck_coefficient_by_axis_microvolt_per_K": {"a": {"600 K": -172, "900 K": -74}, "c": {"600 K": 217, "900 K": 142}}, "undoped_conductivity_over_relaxation_time_1e18_per_ohm_m_s": {"600 K": 0.0019, "900 K": 0.07}, "undoped_conductivity_over_relaxation_time_by_axis_1e18_per_ohm_m_s": {"a": {"600 K": 0.0013, "900 K": 0.053}, "c": {"600 K": 0.0029, "900 K": 0.1}}, "undoped_carriers_of_each_sign_per_cm3": {"600 K": 1.2e+16, "900 K": 5.5e+17}, "fermi_level_above_the_conduction_band_bottom_eV": {"300 K": [-0.1, -0.03, 0.04, 0.17], "600 K": [-0.26, -0.14, -0.02, 0.15], "900 K": [-0.44, -0.28, -0.09, 0.13]}, "conductivity_mass_in_electron_masses": {"300 K": [0.29, 0.3, 0.32, 0.5], "600 K": [0.39, 0.39, 0.41, 0.54], "900 K": [0.49, 0.49, 0.5, 0.61]}, "seebeck_mass_in_electron_masses": {"300 K": [1.5, 1.5, 1.6, 2.0], "600 K": [1.7, 1.7, 1.8, 1.8], "900 K": [1.7, 1.7, 1.7, 1.6]}, "highest_power_factor_over_relaxation_time_1e10_W_per_m_K2_s": {"300 K": 28, "600 K": 63, "900 K": 84}, "doping_at_that_power_factor_per_cm3": {"300 K": 2e+20, "600 K": 4e+20, "900 K": 5e+20}, "seebeck_coefficient_at_that_power_factor_microvolt_per_K": {"300 K": -132, "600 K": -161, "900 K": -175}, "gap_of_these_bands_eV": 0.92}, "ground_state": {"method": "r²SCAN", "program": "dft", "energy_above_hull_meV_per_atom": 0, "magnetic_order": "none"}, "notes_on_the_results": {"notes": ["The bands are r²SCAN's, corrected by a fit to HSE06's own levels at 48 k-points. Near the edges the fit misses a point that is left out of it by about 9 meV, on average.", "The bands have a gap of 0.92 eV, against a gap of 0.67 eV in r²SCAN with spin–orbit coupling. HSE06 was made self-consistent on a thin k-mesh, which can widen a narrow gap by about 0.05 eV.", "Within 0.3 eV of their bottom, the conduction bands have minima at a point near k = (0, 0.42, 0.08) (6 valleys), at a point near k = (0.37, 0, 0.43) (6 valleys, 0.01 eV higher) and at H (2 valleys, 0.07 eV higher). Here k is in the reciprocal axes of the conventional cell. Valleys with a barrier of under 15 meV between them count as one.", "The undoped crystal's own electrons and holes change the coefficient by 10 μV/K or more up to 10¹⁸ per cm³ at 900 K, and the second set's often at heavier doping and lower temperature too. Those values hang on the gap, and on giving electrons and holes the same relaxation time.", "The undoped values hang on the gap, and the coefficient above all on the assumption that electrons and holes have the same relaxation time. At 600 K they hold only for a perfect crystal, since a real one's defects can outnumber so few carriers. At 300 K the gap is too wide for the sums to give them.", "The remaining notes are on the crystal's structure and ground state.", "Without spin–orbit coupling, a narrow gap in r²SCAN of a compound of Sb, Te, Hg or Tl can be too wide as well as too narrow."]}, "run_times": {"this_property": ["r²SCAN+SOC single point with band energies, 11 runs (12 atoms, 80 k-points): from 11 s (bands at 2 k-points) to 61 s (bands at 77 k-points) on 16 vCPUs, summing to 6.1 min.", "Gaussian-process model of a hybrid's correction to the bands, 4 runs: 1 to 2 s each on 4 vCPUs (Intel Xeon), summing to 6 s.", "HSE06+SOC single point with band energies, 6 runs (12 atoms, 18 k-points, light settings): from 59 s to 3.9 min (both of those: bands at 6 k-points) on 32 vCPUs, summing to 15 min.", "BoltzTraP2, band interpolation and Boltzmann transport (12 atoms, 9 bands, 429 irreducible k-points): 13 s on 4 vCPUs (Intel Xeon).", "BoltzTraP2, band interpolation and search for valleys (12 atoms, 9 bands, 429 irreducible k-points): 9 s on 4 vCPUs (Intel Xeon).", "Together these used 9.8 vCPU-hours."]}}